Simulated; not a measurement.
{"formula": "Ca2Rh4SbAs3", "space_group": "P-4m2", "property": "Mössbauer parameters", "of": {"nucleus": "121Sb"}, "method": {"name": "r²SCAN", "program": "dft", "known_error": "In our tests its isomer shifts missed 16 measured ones by 0.5 mm/s on average, and its quadrupole couplings missed 83 measured ones of various elements, three of them Sb's, by 10% in the median."}, "notes": ["The parameters are for atoms at rest. Velocities are for the γ ray of 37.13 keV. The coupling is eQVzz, for the ground level's tabulated quadrupole moment Q of −543 mb (Stone, IAEA, INDC(NDS)-0833, 2021).", "The isomer shift is against InSb, from the density at the nucleus by a straight line that is fitted to the measured shifts of 16 sites. In our tests that line put InSb itself at +0.47 mm/s, and not at zero. How well it ranks similar crystals hasn't been tested.", "Spin–orbit coupling is left out, which can move the gradients at and beside Sb. In our tests it moved some heavy elements' by next to nothing, and Bi's in Bi₂Se₃ by over half."], "structure": {"cell": {"a": 4.224, "c": 10.446}, "sites": [["Ca", "2g", 0, 0.5, 0.242], ["Rh", "1a", 0, 0, 0], ["Rh", "1b", 0.5, 0.5, 0], ["Rh", "2g", 0, 0.5, 0.64], ["Sb", "1c", 0.5, 0.5, 0.5], ["As", "1d", 0, 0, 0.5], ["As", "2g", 0, 0.5, 0.8702]], "relaxed_in": "r²SCAN", "starting_structure": "a calculated one from the Alexandria database"}, "values": {"sites": {"Sb": {"isomer_shift_mm_per_s": 0.82, "quadrupole_coupling_mm_per_s": 9.1, "Vzz_1e21_V_per_m2": -20.7, "asymmetry": 0, "Vzz_axis": "along c"}}}, "ground_state": {"method": "r²SCAN", "program": "dft", "energy_above_hull_meV_per_atom": 84, "magnetic_order": "none"}, "notes_on_the_results": {"notes": ["By Löwdin's projections, Sb's valence shell holds 1.54 s and 3.26 p electrons, of which the p orbital along the axis of Vzz holds 1.27 electrons, and the two across it 1.00 each on average. These counts move charge from anions to cations, so they compare only between sites with like neighbours, and to about 0.03 electron. In our tests such counts followed large changes of a gradient, but not always those of about 10%. In a few test crystals an s electron was worth about −19 mm/s of shift, and a p electron +1."]}, "run_times": {"this_property": ["r²SCAN single point with electric field gradients (10 atoms, 2,250 k-points): 35 s on 16 vCPUs (AMD EPYC).", "r²SCAN single point with electric field gradients (10 atoms, 968 k-points): 55 s on 4 vCPUs (AMD EPYC).", "r²SCAN single point (10 atoms, 486 k-points): 50 s on 4 vCPUs (AMD EPYC).", "Together these used 16 vCPU-minutes."]}}